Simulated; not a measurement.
{"material": "amorphous C₉₂H₈ at 2.857 g/cm³", "family": "covalent amorphous films", "design": {"base": "C", "second": "H", "second_percent": 8, "third": null, "third_percent": 0, "fourth": null, "fourth_percent": 0, "packing": 86}, "nominal_atomic_percent": {"C": 92.0, "H": 8.0}, "method": "One cell of this glass, which learned potentials quenched from the melt and DFT then relaxed. One cell's values scatter about the glass's. Springs hindered gas molecules from forming while it was hot, and where there is Si they also hinder any O from bonding to C or H. The density is an input. So fast a quench leaves far more dangling bonds than a real film has, and the composition may really crystallise or unmix. VASP then calculated the cells in r²SCAN+rVV10 at one k-point, without spin. A cell counts as relaxed if no force is over 0.15 eV/Å. A learned potential proposes how the ions follow a strain or a field, and directions in which it slides are pinned. That can leave one cell's modulus a fifth too high. The moduli are Voigt's averages, an upper bound. Neighbours are counted within 0.4 Å of the sum of their covalent radii but not across four-membered rings, and their means are over the atoms other than hydrogen. The mean bond length averages each kind of bond's median, and leaves out bonds to hydrogen. The formation energy is from the elements' crystals and molecules, whose runs had their own cutoff and k-meshes, with no correction. The electrons' responses are plain r²SCAN's. The spectrum is of independent electrons on a finer mesh, with the empty bands raised by HSE06's shift. The index is at 633 nm, from ε∞ in a finite field, with that spectrum's dispersion. A defect's absorption can pull a cell's index below √ε∞.", "check_against_measurements": {"summary": "Against measurements on deposited films, at their measured densities, this method's mean error, and its root-mean-square error in a change, were: Young's modulus 15% high and 31% (9 cases, and 4 with no value); index 31% high and 76% (10 cases, and 7 with no value); dielectric constant κ 4% low and 23% (13 cases, and 1 with no value). Over amorphous materials of all sorts, they were 1% high and 2% for 50 bond lengths, and 1% high and 13% for 53 coordination numbers. The index did no better than predicting no change. No formation energy or thermal conductivity was compared.", "properties": {"Young's modulus": {"bar": "missed, with an error in a change of 31%, against a bar of 22% and 143% for predicting no change", "least_change_taken_as_resolved": "37%"}, "dielectric constant κ": {"bar": "missed, with an error in a change of 23%, against a bar of 15% and 40% for predicting no change", "least_change_taken_as_resolved": "27%"}, "mean bond length": {"bar": "missed, with an error in a change of 2.7% among films, against a bar of 2% and 22% for predicting no change", "least_change_taken_as_resolved": "4%"}, "mean coordination number": {"bar": "missed, with an error in a change of 13% (15% among films), against a bar of 10% and 69% for predicting no change", "least_change_taken_as_resolved": "17%"}}, "failed": {"refractive index": "an error in a change of 76%, against a bar of 3.5% and 18% for predicting no change"}}, "atoms_in_the_cell": {"C": 96, "H": 8}, "density_g_per_cm3": 2.857, "youngs_modulus_gpa": 537.604, "mean_coordination": 3.562, "mean_bond_length_angstrom": 1.511, "formation_energy_ev_per_atom": 0.58, "pressure_gpa": 8.744, "bulk_modulus_gpa": 293.2, "shear_modulus_gpa": 225.051, "hse06_gap_between_levels_at_gamma_ev": 0.625, "failures": ["It gave no response to a field. Its gap in r²SCAN is under 0.25 eV, which is too narrow for a finite field."], "structure_from_the_learned_potential": {"cubic_cell_side_angstrom": 8.771, "positions_angstrom": {"C": [[3.206, 6.871, 8.091], [0.593, 2.224, 4.255], [2.728, 3.682, 1.314], [5.072, 2.071, 6.523], [2.481, 4.111, 4.658], [8.185, 2.955, 4.879], [2.507, 5.844, 0.145], [0.347, 5.112, 6.332], [3.018, 4.434, 7.114], [6.491, 7.341, 1.751], [2.038, 2.987, 0.074], [6.018, 4.737, 1.573], [3.583, 0.89, 7.946], [2.886, 8.237, 0.833], [0.951, 3.948, 8.251], [5.781, 3.327, 6.615], [1.217, 1.363, 1.919], [2.686, 0.711, 0.189], [0.58, 2.472, 2.679], [5.458, 3.997, 5.258], [0.187, 6.57, 8.492], [1.878, 5.085, 7.856], [1.774, 1.633, 0.663], [0.972, 6.054, 7.187], [3.02, 1.838, 4.093], [1.489, 7.319, 4.844], [7.673, 2.941, 0.639], [1.48, 8.734, 4.3], [4.719, 8.735, 8.075], [7.747, 5.591, 0.026], [4.11, 4.278, 8.17], [0.436, 6.494, 4.324], [5.632, 4.144, 7.937], [6.119, 3.504, 0.56], [5.131, 2.567, 1.222], [4.088, 7.642, 0.111], [8.193, 5.64, 2.366], [8.372, 2.856, 6.368], [7.641, 4.631, 3.221], [6.983, 1.139, 2.217], [2.333, 4.718, 3.445], [1.322, 6.331, 0.95], [8.323, 1.627, 7.084], [1.855, 7.67, 1.597], [4.866, 8.492, 3.626], [2.751, 0.53, 4.715], [7.977, 2.323, 1.977], [0.216, 0.657, 6.315], [3.727, 1.867, 2.882], [4.184, 7.537, 5.892], [0.619, 8.319, 6.99], [5.416, 0.845, 5.91], [8.66, 6.777, 3.143], [5.933, 3.42, 4.118], [0.158, 5.296, 5.01], [8.277, 4.305, 4.378], [0.283, 3.861, 6.929], [6.97, 2.426, 4.274], [6.927, 1.097, 3.762], [8.738, 8.01, 8.21], [4.624, 5.275, 1.653], [3.691, 8.14, 4.536], [0.607, 5.023, 1.608], [6.397, 4.199, 2.933], [3.647, 1.99, 6.979], [7.092, 5.926, 1.376], [5.519, 7.152, 3.079], [2.785, 7.015, 4.176], [4.942, 8.547, 6.642], [1.552, 7.253, 6.407], [8.604, 4.302, 0.424], [5.6, 1.39, 1.807], [6.217, 6.769, 4.452], [7.534, 8.546, 1.69], [1.578, 4.048, 2.319], [4.626, 0.832, 2.667], [4.614, 5.168, 5.404], [2.993, 7.192, 6.78], [6.575, 5.443, 7.773], [8.045, 0.173, 0.23], [0.373, 0.76, 4.788], [1.98, 2.676, 4.757], [3.859, 2.839, 1.84], [4.391, 6.12, 2.683], [7.985, 0.09, 4.08], [3.273, 4.7, 5.719], [5.92, 0.331, 4.589], [2.815, 1.742, 5.625], [3.08, 6.037, 3.317], [3.53, 4.849, 0.719], [7.963, 1.535, 8.452], [6.954, 8.013, 4.891], [1.174, 8.693, 2.502], [5.069, 6.417, 5.384], [8.542, 8.209, 2.774], [3.155, 3.122, 7.773]], "H": [[6.822, 5.894, 4.381], [5.573, 0.461, 8.539], [7.216, 7.934, 5.94], [5.844, 7.639, 0.973], [6.956, 5.439, 6.759], [5.974, 6.347, 7.854], [4.646, 6.998, 0.744], [6.855, 3.122, 6.558]]}}, "structure_relaxed_by_dft": {"cubic_cell_side_angstrom": 8.771, "positions_angstrom": {"C": [[3.22, 6.867, 8.095], [0.574, 2.225, 4.268], [2.713, 3.687, 1.32], [5.023, 2.101, 6.484], [2.491, 4.086, 4.647], [8.202, 2.939, 4.959], [2.514, 5.863, 0.164], [0.354, 5.137, 6.343], [3.015, 4.444, 7.112], [6.49, 7.338, 1.758], [2.016, 3.002, 0.092], [6.067, 4.655, 1.523], [3.586, 0.94, 8.03], [2.891, 8.263, 0.88], [0.952, 3.969, 8.277], [5.763, 3.348, 6.558], [1.2, 1.408, 1.954], [2.704, 0.749, 0.264], [0.512, 2.515, 2.686], [5.515, 4.002, 5.145], [0.188, 6.594, 8.499], [1.88, 5.105, 7.866], [1.749, 1.662, 0.719], [0.971, 6.081, 7.214], [3.012, 1.82, 4.074], [1.494, 7.323, 4.856], [7.618, 2.943, 0.565], [1.478, 8.735, 4.29], [4.692, 8.75, 8.07], [7.743, 5.617, 0.024], [4.093, 4.285, 8.153], [0.447, 6.493, 4.335], [5.607, 4.176, 7.88], [6.09, 3.501, 0.442], [5.088, 2.556, 1.162], [4.078, 7.652, 0.118], [8.18, 5.643, 2.404], [8.434, 2.856, 6.418], [7.715, 4.589, 3.262], [6.915, 1.169, 2.219], [2.338, 4.72, 3.445], [1.307, 6.34, 0.955], [8.351, 1.627, 7.115], [1.835, 7.712, 1.591], [4.855, 8.478, 3.602], [2.759, 0.53, 4.71], [7.668, 2.554, 2.039], [0.214, 0.656, 6.313], [3.721, 1.852, 2.862], [4.201, 7.514, 5.877], [0.649, 8.338, 7.004], [5.372, 0.858, 5.894], [8.667, 6.782, 3.156], [6.005, 3.323, 4.056], [0.183, 5.308, 5.036], [8.287, 4.291, 4.406], [0.303, 3.867, 6.961], [6.982, 2.353, 4.408], [6.924, 1.087, 3.774], [8.749, 8.041, 8.228], [4.676, 5.195, 1.691], [3.693, 8.135, 4.518], [0.596, 5.041, 1.614], [6.668, 3.756, 2.712], [3.606, 1.989, 6.996], [7.091, 5.914, 1.388], [5.522, 7.14, 3.08], [2.783, 7.024, 4.147], [4.95, 8.552, 6.637], [1.566, 7.266, 6.417], [8.596, 4.331, 0.417], [5.556, 1.36, 1.757], [6.219, 6.763, 4.446], [7.535, 8.581, 1.697], [1.558, 4.058, 2.317], [4.578, 0.779, 2.605], [4.632, 5.133, 5.343], [3.012, 7.197, 6.791], [6.558, 5.483, 7.759], [8.051, 0.2, 0.254], [0.362, 0.757, 4.785], [1.986, 2.658, 4.744], [3.852, 2.836, 1.832], [4.433, 6.099, 2.678], [7.97, 0.078, 4.081], [3.304, 4.625, 5.7], [5.895, 0.331, 4.577], [2.822, 1.734, 5.642], [3.1, 6.035, 3.303], [3.537, 4.845, 0.733], [7.984, 1.563, 8.482], [6.94, 8.013, 4.897], [1.174, 8.732, 2.545], [5.065, 6.398, 5.379], [8.543, 8.222, 2.778], [3.129, 3.128, 7.781]], "H": [[6.81, 5.872, 4.362], [5.571, 0.432, 8.549], [7.197, 7.939, 5.952], [5.847, 7.648, 0.97], [6.941, 5.515, 6.743], [5.96, 6.392, 7.868], [4.645, 7.047, 0.783], [6.82, 3.124, 6.582]]}}, "run_times": ["melt and quenches on learned NEPs in LAMMPS, and an anneal on PET-MAD-S 1.6, 6 runs (103 to 110 atoms): 6,040 to 6,527 s each on 4 vCPUs (AMD EPYC).", "r²SCAN+rVV10 relaxation in VASP, 5 runs (103 to 110 atoms): 605 to 707 s each on 16 vCPUs (AMD EPYC, Intel Xeon).", "r²SCAN response to a field in VASP, with no result: 50 s on 16 vCPUs (AMD EPYC).", "r²SCAN+rVV10 elastic constants in VASP, 5 runs (103 to 110 atoms): 485 to 989 s each on 16 vCPUs (AMD EPYC, Intel Xeon).", "HSE06 levels in VASP, 3 runs (103 to 110 atoms): 46 to 94 s each on 16 vCPUs (Intel Xeon).", "r²SCAN optical spectrum in VASP, 3 runs (103 to 110 atoms): 164 to 353 s each on 16 vCPUs (AMD EPYC, Intel Xeon).", "r²SCAN response to a field in VASP, 2 runs (103 to 110 atoms): 1,271 to 1,622 s each on 16 vCPUs (AMD EPYC).", "r²SCAN+rVV10 force constants in VASP (103 atoms): 457 s on 16 vCPUs (Intel Xeon).", "r²SCAN+rVV10 force constants in VASP, with no result: 314 s on 16 vCPUs (AMD EPYC)."]}